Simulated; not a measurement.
{"title": "A matched pair for the selective deposition of Mo: Mo(CO)₆, with no inhibitor, on Mo(110) and on ZrO₂", "precursor": "Mo(CO)₆ [hexacarbonylmolybdenum]", "co-reactant": "H₂ [hydrogen]", "series": ["Selective deposition: each precursor, with no inhibitor, on two surfaces. The first is bare Mo(110), and the second is hydroxylated monoclinic ZrO₂(-111), with 4.5 bridging OH per nm²", "Selective deposition: Mo(CO)₆ [hexacarbonylmolybdenum], with no inhibitor, on two surfaces. The first is bare Mo(110), and the second is each member in turn"], "method": "Plane-wave PAW DFT, on periodic slabs. Learned potentials quenched any glass and proposed the poses and paths, and r²SCAN+rVV10 refined the lowest, so it gives the structures, bond lengths and charges. The other functionals' energies are single points on those structures, with hybrids only where the slab has a gap. A lower pose or path may exist, and only a few sorts of first reaction were searched.", "known_errors": "Such calculations failed our test of whether they predict a measured selectivity. A kinetic rule, which we fixed beforehand, turned their energies into a call of growth on one surface, on the other, or with no selectivity. It was right for 22 of 50 published cases (44%), where always saying “no selectivity” is right for 25. Of the 25 selective cases it got 6 and had 3 backwards, and it called 9 of the other 25 selective. Where all the functionals agreed it was right for 19 of 38. On 24 further cases it got 11, as does that same guess. This tests the slabs, the energies and that rule together, and says nothing of any one energy's accuracy. The simpler comparisons of rates that are given here weren't tested themselves, and neither they nor the methods' agreement should be read as a forecast of whether or where a film grows. Each surface is one small, ideal patch, which is taken to stay as it is. A rate is that of the most reactive site that was found, however scarce, so a face with few such sites can seem as reactive as one with many. Steps, grain boundaries, dirt, later reactions, the precursor's decomposition in the gas and the growth of nuclei are left out, so a ratio of first steps' rates isn't a film's selectivity. This method's transition states missed our check against measurements: r²SCAN+rVV10 put 18 of 19, mostly of small molecules on silicon and metals, lower against the gas than experiments do, and was off by 0.38 eV on average (76% of their mean size, or 3.7 decades in a rate at 250 °C), and rev-vdW-DF2 by 0.30 eV (59%). A second check judged r²SCAN+rVV10's mean errors by pass marks that we fixed beforehand. Its measurements are mostly of small molecules, and its desorptions mostly of weakly bound ones, near 200 K. The 55 free-energy barriers to desorption from metals were 22% off, mostly too high, which passes, but is no better than guessing one value for all (rev-vdW-DF2 was 30% off, mostly too low, and misses). Without Au and Ag r²SCAN+rVV10's error is 32%, which would miss. The 31 on bare oxides and graphite were 18% off, which passes (rev-vdW-DF2 was 29% off, and misses). The 20 prefactors of desorption were 1.5 decades off, mostly too high, which only just passes, but is no better than guessing one value for all. The 16 free-energy barriers to a first reaction on metals were 26% off, mostly too low, which misses (rev-vdW-DF2 was 26% off, mostly too low, and misses). The 14 free-energy barriers to a layer's decomposition on metals were 51% off, mostly too high, which misses, and is no better than guessing one value for all (rev-vdW-DF2 was 50% off, and misses). The worst was four times too high, in a perfect layer that left its fragments no free site, and 3 more layers gave no value. The 10 chances that a precursor reacts at a collision were 4.2 decades off, too high in 8, which misses, and is no better than guessing one value for all (rev-vdW-DF2 was 4.0 decades off, too high in 8, and misses). About half of those references are our estimates from the dose that saturates a face, whereas the calculation is for its best site. The 12 chances that H₂ or CH₄ reacts at a collision with a metal were 1.6 decades off, too high in 12, which passes (rev-vdW-DF2 was 1.0 decades off, too high in 10, and passes). The 43 full layers' densities were 27% off, which misses. On metals the outcome was right for 42 of 43 molecules that react on heating, and 18 of 27 that leave whole, which misses. Another 5 of its slowest cases hadn't ended. No rate was checked for a precursor of Mo, Ru or Hf, on a native oxide, or for any precursor on a layer.", "definitions": "Energies are electronic ones, in eV, with no zero-point term. A binding energy, a top and a reaction energy count from the surface and the molecule apart, and are negative where they lie lower. A reaction's top is its highest saddle, or what stands in for one, and its products may lie higher still. Its barrier is that top above the whole molecule's bound state, as it's given. No barrier was searched between that state and the gas or a path's start, so the desorption barrier is taken as the binding's size. A reaction's values are those of the site where its path was followed, and its product may lie lower at another. A table of the fastest reaction's rates takes each method's own fastest at each temperature. A star marks what is bound to the surface, and ·H a molecule or ligand that has taken up a hydrogen.", "rates": {"about": "Rates are by transition-state theory, from each named method's energies on r²SCAN+rVV10's structures, with a value for each temperature. The spread is the range of the methods' logarithms. rev-vdW-DF2 and optB88-vdW are close kin, so their agreement shows little. Gases are ideal, with their translation, rigid rotation, symmetry number and spin. Calculated vibrations are r²SCAN+rVV10's harmonic ones, of the whole molecule and of the surface's light atoms that it engages. A small imaginary one counts as real, and any under 50 cm⁻¹ is raised to that. Estimated vibrations come from a rule of ours, which turns a gas's rigid motions into soft vibrations and is fitted to calculated ones, so their prefactors are only typical ones. On 919 calculated states, most of them outside that fit, it misses the free energy's thermal part by 12% on average (about 13-fold in a rate at 280 °C), and by far more with bulky ligands, so it's shifted to match a like calculated state where there is one. Every site is taken to cover 0.2 nm², to match the calculated one, to ignore its neighbours and to trap each molecule that strikes it while it's empty. Desorption follows from that by detailed balance. “At once” marks a constant over kT/h, about 10¹³ s⁻¹, where this theory fails and no spread is given. A reaction's rate is how fast an unreacted site is converted for good, if that were its only reaction. A product can fall back until its by-product leaves, or until a further step uses it up, which is assumed to take a second. Only the time that a site spends unreacted is counted, so a rate can exceed that step's. An H atom that splits off an arriving molecule on a metal is assumed not to return. The rate includes the wait for a molecule, so it can't exceed the collisions, and methods that all reach that limit may still differ on the barrier. Tunnelling, other conformers and a weakly bound molecule's free gliding are left out, so the spread isn't the whole error. These are single steps on an ideal face, and not rates of growth.", "celsius": [150, 250, 350], "pressures_Pa": {"precursor": 10, "co-reactant": 100}}, "surfaces": {"Mo(110)": {"is": "bare Mo(110)", "work_function_eV": {"r²SCAN+rVV10": 4.74}}, "ZrO₂": {"is": "hydroxylated monoclinic ZrO₂(-111), with 4.5 bridging OH per nm²", "note": "Every OH bridges two Zr, whereas half of those on the like face of HfO₂ are terminal, so the two differ in their sites as well as their cation.", "slab's_band_edges_from_the_vacuum_eV": {"r²SCAN+rVV10": {"highest_filled": -6.52, "lowest_empty": -2.09}, "HSE06-D3(BJ)": {"highest_filled": -7.22, "lowest_empty": -1.67}}}}, "precursor_on_the_clean_surfaces": {"Mo(110)": {"cell": "1.12 nm², 64 atoms before the gas, 3×3 k-points and 540 eV", "doubts": ["Some of these results are doubtful; see the notes after them."], "whole_molecule": {"held_by": "9 bonds between its C and the face's Mo, 4 bonds between its Mo and the face's Mo and 5 bonds between its O and the face's Mo", "shortest_distances_Å": {"its C to the face's Mo": 2.02, "its Mo to the face's Mo": 2.69, "its O to the face's Mo": 2.12}, "its_most_stretched_bond": "Mo–C, by 22%", "bader_charge_of_the_bound_molecule_e": -3.18, "binding_energy_eV": {"r²SCAN+rVV10": -5.35, "rev-vdW-DF2": -4.77, "optB88-vdW": -4.51, "spread": "0.84 eV (16%)"}, "vibrations": "calculated", "desorption": {"log10_prefactor_per_second_at_250_C": 20.0, "log10_rate_constant_per_second": {"r²SCAN+rVV10": [-44.3, -32.0, -23.7], "rev-vdW-DF2": [-37.4, -26.4, -19.0], "optB88-vdW": [-34.3, -23.9, -16.9], "spread": [10.0, 8.1, 6.8]}}}, "fastest_reaction_by_r²SCAN+rVV10_at_250_C": {"equation": "Mo(CO)₆ → Mo(CO)₅* + CO*", "doubts": ["Some of these results are doubtful; see the notes after them."], "sort": "scission of its Mo–CO bond", "lengths_at_its_top_Å": {"Mo–C, parting": 2.7}, "bader_charge_of_the_gas's_atoms_at_its_end_e": -3.06, "barrier_eV": {"r²SCAN+rVV10": 0.04, "rev-vdW-DF2": 0.15, "optB88-vdW": 0.19, "spread": "0.15 eV"}, "top_eV": {"r²SCAN+rVV10": -5.31, "rev-vdW-DF2": -4.62, "optB88-vdW": -4.32, "spread": "0.99 eV (19%)"}, "reaction_energy_eV": {"r²SCAN+rVV10": -5.92, "rev-vdW-DF2": -5.3, "optB88-vdW": -5.03, "spread": "0.89 eV (15%)"}, "vibrations": "calculated", "log10_prefactor_per_second_at_250_C": 12.5, "notes_on_the_results": {"doubts": ["One of its bonds parts where no saddle was located, so its saddle is that of another stage.", "Its reaction energy is that of a lower form of the product, to which no way was calculated."]}}, "log10_rate_of_the_fastest_reaction_per_site_per_second": {"r²SCAN+rVV10": [4.2, 4.1, 4.1], "rev-vdW-DF2": [4.2, 4.1, 4.1], "optB88-vdW": [4.2, 4.1, 4.1], "spread": [0.0, 0.0, 0.0]}, "notes_on_the_results": {"doubts": ["The bound molecule has a bond far longer than in the gas (Mo–C, by 22%), so it's only loosely called whole."]}}, "ZrO₂": {"cell": "1.33 nm², 126 atoms before the gas, 1×1 k-points and 540 eV", "whole_molecule": {"held_by": "1 bond between its O and the face's Zr", "shortest_distances_Å": {"its O to the face's Zr": 2.62}, "bader_charge_of_the_bound_molecule_e": -0.03, "binding_energy_eV": {"r²SCAN+rVV10": -0.72, "rev-vdW-DF2": -0.51, "optB88-vdW": -0.73, "HSE06-D3(BJ)": -0.83, "ωB97M-V": -0.76, "spread": "0.32 eV (44%)"}, "vibrations": "calculated", "desorption": {"log10_prefactor_per_second_at_250_C": 17.0, "log10_rate_constant_per_second": {"r²SCAN+rVV10": [9.8, 11.2, 12.1], "rev-vdW-DF2": [12.3, "at once", "at once"], "optB88-vdW": [9.7, 11.1, 12.0], "HSE06-D3(BJ)": [8.5, 10.1, 11.2], "ωB97M-V": [9.3, 10.8, 11.8], "spread": [3.8, null, null]}}}, "fastest_reaction_by_r²SCAN+rVV10_at_250_C": {"equation": "Mo(CO)₆ → Mo(CO)₅* + CO", "sort": "loss of its CO to the gas", "lengths_at_its_top_Å": {"Mo–C, parting": 2.6, "Mo–O, forming": 2.84}, "barrier_eV": {"r²SCAN+rVV10": 1.03, "rev-vdW-DF2": 1.06, "optB88-vdW": 1.02, "HSE06-D3(BJ)": 1.07, "ωB97M-V": 1.13, "spread": "0.11 eV (11%)"}, "top_eV": {"r²SCAN+rVV10": 0.31, "rev-vdW-DF2": 0.56, "optB88-vdW": 0.29, "HSE06-D3(BJ)": 0.25, "ωB97M-V": 0.37, "spread": "0.31 eV (100%)"}, "reaction_energy_with_the_by_product_in_the_gas_eV": {"r²SCAN+rVV10": -0.08, "rev-vdW-DF2": 0.14, "optB88-vdW": -0.09, "HSE06-D3(BJ)": -0.28, "ωB97M-V": -0.19, "spread": "0.42 eV"}, "desorption_barrier_of_the_by_product_eV": {"r²SCAN+rVV10": 0.27, "rev-vdW-DF2": 0.17, "optB88-vdW": 0.23, "HSE06-D3(BJ)": 0.2, "ωB97M-V": 0.16, "spread": "0.11 eV (41%)"}, "vibrations": "calculated", "log10_prefactor_per_second_at_250_C": 12.6}, "log10_rate_of_the_fastest_reaction_per_site_per_second": {"r²SCAN+rVV10": [-5.0, -4.2, -3.6], "rev-vdW-DF2": [-7.9, -6.5, -5.5], "optB88-vdW": [-4.8, -4.0, -3.4], "HSE06-D3(BJ)": [-2.8, -3.5, -3.0], "ωB97M-V": [-5.8, -4.8, -4.1], "spread": [5.1, 3.0, 2.5]}, "other_reactions": [{"equation": "Mo(CO)₆ → MoC₆O₆*, with new covalent bonds", "r²SCAN+rVV10": {"top_eV": 0.1, "reaction_energy_eV": -0.63}, "notes_on_the_results": {"doubts": ["At 250 °C its product mostly falls back."]}}]}}, "co_reactant_on_the_clean_surface": {"Mo(110)": {"cell": "1.12 nm², 64 atoms before the gas, 3×3 k-points and 510 eV", "whole_molecule": {"held_by": "2 bonds between its H and the face's Mo", "shortest_distances_Å": {"its H to the face's Mo": 1.88}, "its_most_stretched_bond": "H–H, by 17%", "bader_charge_of_the_bound_molecule_e": -0.17, "binding_energy_eV": {"r²SCAN+rVV10": -0.5, "rev-vdW-DF2": -0.4, "optB88-vdW": -0.35, "spread": "0.15 eV (30%)"}, "vibrations": "calculated", "desorption": {"log10_prefactor_per_second_at_250_C": 14.5, "log10_rate_constant_per_second": {"r²SCAN+rVV10": [9.2, 10.2, 10.9], "rev-vdW-DF2": [10.3, 11.1, 11.7], "optB88-vdW": [10.9, 11.6, 12.1], "spread": [1.7, 1.4, 1.2]}}}, "fastest_reaction_by_r²SCAN+rVV10_at_250_C": {"equation": "H₂ → H* + H*", "sort": "scission of its H–H bond", "lengths_at_its_top_Å": {"H–H, parting": 1.06}, "bader_charge_of_the_gas's_atoms_at_its_end_e": -0.98, "barrier_eV": {"r²SCAN+rVV10": 0.05, "rev-vdW-DF2": 0.07, "optB88-vdW": 0.08, "spread": "0.03 eV"}, "top_eV": {"r²SCAN+rVV10": -0.45, "rev-vdW-DF2": -0.34, "optB88-vdW": -0.27, "spread": "0.18 eV (40%)"}, "reaction_energy_eV": {"r²SCAN+rVV10": -1.62, "rev-vdW-DF2": -1.41, "optB88-vdW": -1.33, "spread": "0.29 eV (18%)"}, "vibrations": "calculated"}, "log10_rate_of_the_fastest_reaction_per_site_per_second": {"r²SCAN+rVV10": [6.3, 6.2, 6.2], "rev-vdW-DF2": [6.3, 6.2, 6.1], "optB88-vdW": [6.2, 6.2, 6.1], "spread": [0.1, 0.0, 0.1]}}}, "co_reactant_on_what_the_precursor_leaves_at_250_C": {"ZrO₂": {"the_fragment": "It's the product of Mo(CO)₆ → Mo(CO)₅* + CO. The fragment is taken as given. By r²SCAN+rVV10 at 250 °C and 10 Pa it forms at 10^-4.2 s⁻¹ for each site. An atom that is called the face's may be the fragment's.", "cell": "1.33 nm², 137 atoms before the gas, 1×1 k-points and 540 eV", "doubts": ["Some of these results are doubtful; see the notes after them."], "whole_molecule": {"held_by": "no bond or hydrogen bond, going by distances", "shortest_distances_Å": {"its H to the face's Zr": 2.6}, "bader_charge_of_the_bound_molecule_e": 0.0, "binding_energy_eV": {"r²SCAN+rVV10": -0.21, "rev-vdW-DF2": -0.16, "optB88-vdW": -0.2, "HSE06-D3(BJ)": -0.22, "ωB97M-V": -0.23, "spread": "0.07 eV (33%)"}, "vibrations": "calculated", "desorption": {"log10_rate_constant_per_second": {"r²SCAN+rVV10": [12.8, "at once", "at once"], "rev-vdW-DF2": ["at once", "at once", "at once"], "optB88-vdW": ["at once", "at once", "at once"], "HSE06-D3(BJ)": [12.7, 13.0, "at once"], "ωB97M-V": [12.6, 12.9, 13.1]}}}, "fastest_reaction_by_r²SCAN+rVV10_at_250_C": {"equation": "Mo(CO)₅* + H₂ → Mo(CO)₅(H₂), which leaves the face", "sort": "displacement of the whole fragment from the face", "lengths_at_its_top_Å": {"Mo–O, parting": 2.97, "Mo–H, forming": 2.49}, "barrier_eV": {"r²SCAN+rVV10": 0.99, "rev-vdW-DF2": 0.96, "optB88-vdW": 0.99, "HSE06-D3(BJ)": 1.05, "ωB97M-V": 0.97, "spread": "0.09 eV (9%)"}, "top_eV": {"r²SCAN+rVV10": 0.78, "rev-vdW-DF2": 0.79, "optB88-vdW": 0.79, "HSE06-D3(BJ)": 0.83, "ωB97M-V": 0.74, "spread": "0.09 eV (12%)"}, "reaction_energy_with_the_by_product_in_the_gas_eV": {"r²SCAN+rVV10": 1.17, "rev-vdW-DF2": 0.96, "optB88-vdW": 1.2, "HSE06-D3(BJ)": 1.32, "ωB97M-V": 1.03, "spread": "0.36 eV (31%)"}, "desorption_barrier_of_the_by_product_eV": {"r²SCAN+rVV10": 0.72, "rev-vdW-DF2": 0.51, "optB88-vdW": 0.72, "HSE06-D3(BJ)": 0.81, "ωB97M-V": 0.7, "spread": "0.30 eV (42%)"}, "vibrations": "calculated", "log10_prefactor_per_second_at_250_C": 12.5}, "log10_rate_of_the_fastest_reaction_per_site_per_second": {"r²SCAN+rVV10": [-5.7, -3.7, -2.4], "rev-vdW-DF2": [-5.8, -3.9, -2.6], "optB88-vdW": [-5.9, -3.9, -2.6], "HSE06-D3(BJ)": [-5.6, -3.4, -2.0], "ωB97M-V": [-4.5, -2.5, -1.1], "spread": [1.4, 1.4, 1.5]}, "other_reactions": [{"equation": "Mo(CO)₅* + H₂ → Mo(CO)₄(H₂)* + CO", "r²SCAN+rVV10": {"top_eV": 0.97, "reaction_energy_with_the_by_product_in_the_gas_eV": 1.11}}], "notes_on_the_results": {"doubts": ["D3's coefficients for Mo switch near these structures, by a step of about 0.10 eV for each such atom, so HSE06-D3(BJ)'s values are less sure."]}}}, "comparison": {"about": "These are calculated steps on ideal slabs, and no forecast of whether or where a film grows, even where the methods agree. A rule that we built on such steps called 22 of 50 published cases of selective deposition rightly (44%), where always saying “no selectivity” gets 25. What follows comes from the same states as the rates above. The precursor's uptake is how often an empty site gains it for at least a second. Where the bound molecule stays that long, every collision is assumed to count, less any that a calculated saddle before that state turns back. Otherwise it's the collisions times the chance of its likeliest reaction that leaves its central atom there. It has a range where a product can fall back or carry that atom off, or where the whole molecule, if it ignored its neighbours, would fill most sites but leaves within a second, as the further step that uses that state up takes a second or no time. Where r²SCAN+rVV10 has a by-product leave within that second, its calculated exit is the further step, and gives no range.", "log10_of_the_precursor's_uptake_on_Mo(110)_over_that_on_ZrO₂": {"r²SCAN+rVV10": ["6.6 to 9.2", "6.2 to 8.3", "5.9 to 7.7"], "rev-vdW-DF2": ["9.8 to 12.1", "8.8 to 10.7", "8.1 to 9.6"], "optB88-vdW": ["7.2 to 9.0", "6.7 to 8.1", "6.3 to 7.5"], "spread": [3.2, 2.6, 2.2]}, "at_250_C": "By r²SCAN+rVV10, on Mo(110) the precursor binds by 5.4 eV and stays, and is assumed to be taken up at every collision, which is an upper limit, as any barrier on its way in is left out. On Mo(110) its bound state already has a bond far longer than in the gas, and so is partly reacted. On ZrO₂ the precursor is taken up by reacting (Mo(CO)₆ → Mo(CO)₅* + CO), at about 10^-4 s⁻¹, or at about 10^-2 s⁻¹ if the product of another path (Mo(CO)₆ → MoC₆O₆*, with new covalent bonds), which can fall back, is used up at once. Its calculated uptake is at least tenfold faster on Mo(110) by all 3 methods."}, "run_times": {"about": "Measured hours of all the calculations that this pair draws on, most of which other records share. A card is a GPU.", "programs": ["dft", "dft", "PET-MAD-S 1.6.0", "dft-python", "simple-dftd3 1.7"], "r²SCAN+rVV10": {"core_hours": 373.32}, "rev-vdW-DF2": {"core_hours": 24.14}, "optB88-vdW": {"core_hours": 22.55}, "HSE06-D3(BJ)": {"core_hours": 39.06, "card_hours": 0.06}, "ωB97M-V": {"core_hours": 142.99, "card_hours": 0.14}, "searches, and other runs": {"core_hours": 189.26, "card_hours": 0.12}}}